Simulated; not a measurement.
{"formula": "C18H16O3", "space_group": "P-1", "property": "band gap", "method": {"name": "HSE06, without phonons or spin–orbit coupling, but for the values that name the coupling", "program": "dft", "known_error": "In our tests on crystals of molecules or rare-gas atoms, HSE06's gap was 2 to 4.6 eV narrower than our G₀W₀'s and 3.8 narrower than one measured band gap, though 0.3 above one edge of absorption."}, "notes": ["HSE06's band edges were sought on its k-mesh, at points where the ground state's bands lie at or near their edges, and where its own levels pointed to a narrower gap. So a place that symmetry doesn't fix is usually taken from those bands, and is only rough.", "Coordinates of k are in the reciprocal axes of the conventional cell."], "caution": "The crystal's structure or ground state is in some doubt; see the notes after the results.", "structure": {"cell": {"a": 8.503, "b": 8.943, "c": 9.973, "alpha": 99.79, "beta": 110.85, "gamma": 100.45}, "sites": [["C", "2i", -0.0015, 0.1991, 0.1255], ["C", "2i", 0.0496, 0.6604, 0.8577], ["C", "2i", 0.0231, 0.4496, 0.2794], ["C", "2i", 0.1224, 0.1733, 0.2477], ["C", "2i", 0.1474, 0.4208, 0.4002], ["C", "2i", 0.1891, 0.1951, 0.7657], ["C", "2i", 0.2353, 0.8366, 0.6027], ["C", "2i", 0.1989, 0.2823, 0.3848], ["C", "2i", 0.2402, 0.9711, 0.3445], ["C", "2i", 0.2186, 0.293, 0.901], ["C", "2i", 0.2759, 0.0071, 0.6073], ["C", "2i", 0.2798, 0.0685, 0.4931], ["C", "2i", 0.3094, 0.1126, 0.752], ["C", "2i", 0.3332, 0.2426, 0.5075], ["C", "2i", 0.3713, 0.315, 0.0258], ["C", "2i", 0.4125, 0.4329, 0.1676], ["C", "2i", 0.4586, 0.128, 0.8779], ["C", "2i", 0.511, 0.7708, -0.0119], ["H", "2i", -0.0169, 0.5576, 0.2919], ["H", "2i", 0.0582, 0.8876, 0.9803], ["H", "2i", 0.0717, 0.1819, 0.6686], ["H", "2i", 0.1458, 0.6385, 0.9529], ["H", "2i", 0.1496, 0.8121, 0.6602], ["H", "2i", 0.1787, 0.7607, 0.4908], ["H", "2i", 0.1217, 0.3535, 0.9101], ["H", "2i", 0.2068, 0.5059, 0.5073], ["H", "2i", 0.3566, 0.8073, 0.6624], ["H", "2i", 0.3453, 0.3094, 0.6144], ["H", "2i", 0.3918, 0.7567, 0.8926], ["H", "2i", 0.2963, 0.4642, 0.1729], ["H", "2i", 0.4206, 0.7557, 0.4359], ["H", "2i", 0.4968, 0.4593, 0.8257], ["H", "2i", 0.4734, 0.3911, 0.2653], ["H", "2i", 0.4466, 0.9358, 0.1297], ["O", "2i", 0.1715, 0.0341, 0.2279], ["O", "2i", 0.2622, 0.8412, 0.3127], ["O", "2i", 0.4948, 0.2814, 0.491]], "relaxed_in": "r²SCAN+rVV10", "starting_structure": "a measured one from the Crystallography Open Database"}, "values": {"band_gap_eV": 4.2, "gap_type": "indirect, but nearly direct", "valence_top_at": "near k = (0.25, 0.39, −0.33)", "conduction_bottom_at": "near k = (0.18, −0.33, 0.43)", "least_direct_gap_eV": 4.21, "least_direct_gap_at": "zone-boundary point k = (0, 0.5, −0.5)", "band_gap_with_spin_orbit_eV": 4.2}, "ground_state": {"method": "r²SCAN+rVV10", "program": "dft", "energy_above_hull_meV_per_atom": 189, "band_gap_eV": 3.41, "magnetic_order": "none"}, "notes_on_the_results": {"notes": ["At their nearest, the two edges' k-points lie 0.24 Å⁻¹ apart.", "Spin–orbit coupling doesn't change the gap in r²SCAN on this structure, and so is taken not to change HSE06's.", "The remaining notes are on the crystal's structure and ground state.", "The crystal's relaxation moved far from the starting structure.", "Its volume ends 9% smaller and its cell's a ends 6% shorter than in the measured structure from which it began. The calculation leaves out thermal and zero-point expansion."]}, "run_times": {"this_property": ["HSE06 single point with band energies (74 atoms, 12 k-points, bands at 8 k-points): 17 s on 32 vCPUs (AMD EPYC).", "r²SCAN single point, 2 runs (74 atoms): 15 s (18 k-points) and 40 s (72 k-points) on 16 vCPUs (Intel Xeon).", "r²SCAN single point with band energies, 3 runs (74 atoms, 18 k-points): from 13 s (bands at 54 k-points) to 58 s (bands at 78 k-points) on 16 vCPUs, summing to 85 s.", "r²SCAN+SOC single point with band energies (74 atoms, 18 k-points, with a search for the band edges over many further k-points): 22 s on 16 vCPUs (AMD EPYC).", "Together these used 52 vCPU-minutes.", "Of these, the runs added for a study of the band edges with spin–orbit coupling (methods run: r²SCAN, r²SCAN+SOC) used 43 vCPU-minutes.", "A calculation may also rest on runs that weren't added for it."]}}